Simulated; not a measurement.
{"formula": "NdOs2B2", "space_group": "Fddd", "property": "optical response and colour of a metal", "method": {"name": "r²SCAN", "program": "our DFT code", "known_error": "In our tests on 21 metals, its reflectance near 633 nm missed the measured one by 4 percentage points in the median, but by 19 to 28 in copper, TiN and AuAl₂, and in an earlier test by 38 in VN."}, "notes": ["The spectrum is that of independent particles, without local fields or spin–orbit coupling. The free electrons' damping isn't calculated, but taken as 0.1 eV. The transitions between bands are smeared by 0.1 eV, and their lifetimes, which would smooth peaks and dips, are left out.", "A reflectance is a flat surface's at normal incidence, and the colour is that of its mirror reflection in daylight. They and ε are means over polarisations. The film is free-standing and has that mean ε, and the sunlight is AM1.5G. The sphere is far smaller than the wavelength, and a value for a range is a mean over photon energy.", "The 4f electrons of Nd are held in the core, so every transition from or to them is missing.", "The lowest plasmon is taken as the first energy at which ε₁ rises through zero with an ε₂ under 2, or under 5 if that zero is sharp. The strongest peak of energy loss can lie far higher. Over 8 eV ε₁ often grazes zero, so the plasmon can be many eV wide, and another zero could have counted. Its energy hasn't been tested against measurement.", "The remaining notes are on the crystal's structure and ground state.", "Nd is calculated as trivalent, with its 4f electrons held in the core, so their moment and levels are left out. Its PAW file is pslibrary's, regenerated with an added f projector that was set by agreement with VASP.", "The ground state's values with spin–orbit coupling are our DFT code's without it, plus the changes that VASP finds in r²SCAN, since our DFT code can't add it with our PAW files that hold 4f electrons in the core."], "values": {"unscreened_plasma_energy_of_free_electrons_eV": 2.86, "least_unscreened_plasma_energy_over_polarisations_eV": 1.96, "polarisation_of_plasmon_and_onset": "along b", "lowest_plasmon_eV": 17.5, "interband_onset_eV": null, "reflectance_percent": {"450 nm": 43, "550 nm": 52, "633 nm": 54, "650 nm": 54}, "permittivity_at_633_nm": {"ε1": 5.6, "ε2": 25}, "interband_ε2": {"0.5 eV": 36, "0.75 eV": 23, "1 eV": 21, "1.25 eV": 19, "1.5 eV": 20, "2 eV": 23, "3 eV": 13, "5 eV": 9.2}, "colour_CIELAB": {"L*": 77, "a*": -3, "b*": 8, "C*": 8}, "sunlight_absorbed_by_an_opaque_piece_percent": 49, "daylight_through_a_10_nm_film_percent": 22, "width_of_hyperbolic_range_eV": 0.0, "absorption_of_a_small_sphere_in_water_um2_per_um3": {"400 to 700 nm": 13, "700 to 1350 nm": 4.3}, "mean_interband_ε2_from_800_to_2500_nm": 22}, "structure": {"origin_choice": 2, "cell": {"a": 6.608, "b": 9.118, "c": 10.009}, "sites": [["Nd", "8a", 0.125, 0.125, 0.125], ["Os", "16g", 0.125, 0.125, 0.4882], ["B", "16f", 0.125, 0.4399, 0.125]], "relaxed_in": "r²SCAN", "starting_structure": "a calculated one from the Materials Project"}, "ground_state": {"method": "r²SCAN", "program": "our DFT code", "energy_above_hull_meV_per_atom": 0, "magnetic_order_without_4f_moments": "none"}, "notes_on_the_results": {"notes": ["The free electrons' plasma energy is 2.86 eV (2.0 along a, 3.3 along b and 3.1 along c). The plasmon is given for light polarised along b, where the crystal conducts best. That polarisation's ε₁ first rises through zero at 1.04 eV, but with an ε₂ of 23 that is too damped to count as a plasmon. The lowest zero that is sharp, or has little loss, is the plasmon at 17.50 eV.", "Up to 8 eV, the mean ε₂ of the transitions between bands has a local peak of 26 at 1.8 eV. For light polarised along b, the ε₂ of the transitions between bands is already over 1 at 0.3 eV, the lowest energy that is looked at, so no onset is given. A clear window, in which it stays under 1 just above the plasmon, is looked for only where the plasmon lies under 5 eV.", "At 633 nm, depending on the polarisation, it reflects 56% along a, 56% along b and 50% along c, a contrast of 6 points.", "The absorption of a small sphere of it in water has no strong, clear peak between 0.5 and 5 eV, but rises to 43 μm² per μm³ by 5 eV. The sphere's plasmon needs ε₁ near −3.5 and a small ε₂.", "From 3.71 eV to 4.79 eV, ε₁ is negative for one polarisation and positive for another, and that is the widest of several such stretches. But to count as hyperbolic it has to be larger in size than ε₂ in both, and no such range is 0.05 eV wide. Within that stretch it comes nearest at 4.60 eV, where ε is 1.2 + 9.6i along a, −1.1 + 10i along b and 1.2 + 9.7i along c."]}, "run_times": {"this_property": ["Our DFT code, r²SCAN single point with independent-particle optics (10 atoms, 8×8×8 k-mesh, 77 empty bands): 35 min on 4 vCPUs (AMD EPYC)."]}}